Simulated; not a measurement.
{"formula": "RuO2", "space_group": "Pa-3", "property": "the elastic constants, and the bulk, shear and Young's moduli, in a hybrid", "method": {"name": "small strains in a hybrid, starting from the crystal as relaxed in HSEsol", "program": "dft", "run_in": "HSEsol", "as_run": ["The DFT code strained the relaxed crystal in HSEsol. Its stresses aren't corrected for its coarse k-mesh, since r²SCAN may not hold this insulator's state."], "in_general": "The crystal is strained slightly along each independent direction, in the hybrid that relaxed it and its own magnetic order. Each cell's atoms are relaxed on a coarse k-mesh, and r²SCAN's change of stress on a fine one corrects for that, except in a magnetic or correlated insulator, or where a strain nearly closes r²SCAN's gap. The moduli are Hill's means at 0 K. The DFT code relaxes the crystal and each strained cell's atoms, and gives the stresses. Our own scripts combine them and fit the constants."}, "caution": "Some of these results are doubtful; see the notes after them.", "values": {"bulk_modulus_in_GPa": 322, "shear_modulus_in_GPa": 163, "Young's_modulus_in_GPa": 419}, "structure": {"cell": {"a": 4.807}, "sites": [["Ru", "4a", 0, 0, 0], ["O", "8c", 0.3494, 0.3494, 0.3494]], "relaxed_in": "HSEsol", "starting_structure": "a calculated one from the Materials Project"}, "notes_on_the_results": {"notes": ["The DFT code strained the relaxed crystal in HSEsol. Its stresses aren't corrected for its coarse k-mesh, since r²SCAN may not hold this insulator's state.", "Elastic constants in GPa (atoms relaxed under strains of about 1%, averaged over magnetic domains): C₁₁ = 484, C₁₂ = 241, C₄₄ = 199.", "A polycrystal, by Hill's mean: bulk modulus 322 GPa, shear modulus 163 GPa, Young's modulus 419 GPa, Poisson's ratio 0.28.", "The constants are rough, as the moments change abruptly under strain and the different strains' results disagree by up to 37 GPa."], "on_the_method": {"caveats": ["The constants are rough, as the moments change abruptly under strain and the different strains' results disagree by up to 37 GPa."]}}, "run_times": {"this_calculation": ["HSEsol relaxation in a fixed cell for the elastic constants, 7 runs (12 atoms, 108 k-points, spin-polarised): from 8.0 min to 24 min (both of those: 5 steps) on 16 vCPUs, summing to 1.8 h."]}}